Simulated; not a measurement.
{"formula": "C3H7KN8O4", "space_group": "P-1", "property": "orbital make-up of the electronic states", "method": {"name": "r²SCAN+rVV10, with Löwdin's projections of the states", "program": "our DFT code", "known_error": "In our tests on 61 crystals, our DFT code and VASP agreed within 0.05 eV on a centre and 1 point on a share nine times in ten, but another choice of orbitals often changes a share by 10 to 60% of itself, and typically moves a centre by 0.1 eV, or by 0.3 for an early metal's d and 0.7 for a metal's p."}, "notes": ["Our DFT code projects the states on free atoms' orbitals, made orthogonal by Löwdin's method, and our own script averages over energy, so counts and shares are approximate.", "A shell's centre is the mean energy of the middle 80% of its filled states, over all its element's atoms, and its marks are the means around their 10% and 90% points. Its count includes its share of the bonds, so a formally empty shell has one too.", "Energies are from the valence-band top, and states are counted down to −12 eV, or −17 for K 3p. A shell may have gaps between its marks, so its centre is a mean and needn't be a level. Weight in a distant band can pull a mark far out, and the centre too.", "The shares of the highest filled and the lowest empty state are means over any states that are degenerate with them. Those within 0.3 eV can differ, since a flatter band nearby can outweigh that state.", "The rest of the states lies in shells that aren't named, such as most elements' outer s, or in no orbital, as between the atoms. Most metals' empty p shells aren't projected on, so their neighbours' counts and shares take in part of that weight.", "The remaining notes are on the crystal's structure and ground state.", "The gap in r²SCAN+rVV10 is typically 20 to 30% too narrow, by our tests."], "caution": "Some of these results are doubtful; see the notes after them.", "values": {"filled_shells": {"K 3p": {"electrons_per_atom": 6.0, "centre_eV": -11.49, "lower_mark_eV": -11.6, "upper_mark_eV": -11.4}, "C 2p": {"electrons_per_atom": 2.0, "centre_eV": -6.48, "lower_mark_eV": -10.9, "upper_mark_eV": -1.8}, "O 2p": {"electrons_per_atom": 4.8, "centre_eV": -3.96, "lower_mark_eV": -8.1, "upper_mark_eV": -1.4}, "N 2p": {"electrons_per_atom": 3.2, "centre_eV": -5.27, "lower_mark_eV": -10.3, "upper_mark_eV": -1.3}, "H 1s": {"electrons_per_atom": 0.4, "centre_eV": -7.57, "lower_mark_eV": -9.8, "upper_mark_eV": -4.4}}, "shares_within_0.3_eV_of_the_valence_band_top_percent": {"N 2p": 57, "O 2p": 28, "C 2p": 13, "the rest": 2}, "shares_within_0.3_eV_of_the_conduction_band_bottom_percent": {"N 2p": 66, "C 2p": 27, "O 2p": 2, "H 1s": 1, "the rest": 4}, "shares_of_the_highest_filled_state_percent": {"N 2p": 60, "O 2p": 27, "C 2p": 12, "the rest": 2}, "shares_of_the_lowest_empty_state_percent": {"N 2p": 66, "C 2p": 25, "O 2p": 3, "H 1s": 1, "the rest": 5}}, "structure": {"cell": {"a": 6.381, "b": 8.291, "c": 9.517, "alpha": 101.2, "beta": 108.54, "gamma": 93.87}, "sites": [["K", "2i", 0.2129, 0.1562, 0.2019], ["C", "2i", 0.1224, 0.5865, 0.3543], ["C", "2i", 0.2122, 0.8577, 0.4579], ["C", "2i", 0.2968, 0.0158, 0.5647], ["O", "2i", 0.1021, 0.4347, 0.3393], ["O", "2i", 0.2317, 0.9378, 0.9435], ["O", "2i", 0.2556, 0.3925, 0.0374], ["O", "2i", 0.4528, 0.7181, 0.1036], ["N", "2i", 0.0626, 0.6798, 0.2493], ["N", "2i", 0.1127, 0.8462, 0.3119], ["N", "2i", 0.2215, 0.7042, 0.4898], ["N", "2i", 0.3251, 0.666, 0.6302], ["N", "2i", 0.289, 0.1585, 0.5183], ["N", "2i", 0.3943, 0.0391, 0.7157], ["N", "2i", 0.3838, 0.2785, 0.6425], ["N", "2i", 0.4449, 0.2037, 0.7572], ["H", "2i", 0.037, 0.3608, 0.8638], ["H", "2i", 0.201, 0.6471, 0.6745], ["H", "2i", 0.3017, 0.9596, 0.8708], ["H", "2i", 0.3151, 0.8582, 0.9936], ["H", "2i", 0.3137, 0.5106, 0.0771], ["H", "2i", 0.3738, 0.5519, 0.6059], ["H", "2i", 0.3645, 0.3489, 0.992]], "relaxed_in": "r²SCAN+rVV10", "starting_structure": "a calculated one from the Materials Cloud three-dimensional crystals database, as copied in the data set Massive Atomic Diversity"}, "ground_state": {"method": "r²SCAN+rVV10", "program": "our DFT code", "energy_above_hull_meV_per_atom": 278, "magnetic_order": "none"}, "notes_on_the_results": {"notes": ["What a shell has below the lowest energy that is counted, as in the 2s bands of N, O and F, is left out, so its count can be short. That limit may run through a band here, so the marks and centres of C 2p and N 2p may depend on it.", "The highest energy at which K 3p holds most of the states is −11.40 eV, and the next band begins 0.20 eV above that."]}, "run_times": {"this_property": ["Our DFT code, r²SCAN+rVV10 single point with density of states (46 atoms, 45 k-points, 490-point k-mesh for the density of states): 2.1 min on 16 vCPUs (AMD EPYC)."]}}